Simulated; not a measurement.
{"formula": "CsGaSbH", "space_group": "P3m1", "property": "effective masses", "method": {"name": "r²SCAN+rVV10 without spin–orbit coupling or phonons, as the bare bands' conductivity masses, averaged over each edge's carriers at 300 K", "program": "The DFT code and BoltzTraP2 26.3.1", "known_error": "In our tests against HSE06 with spin–orbit coupling, r²SCAN's mean masses were 8% off for the electrons of 12 semiconductors and 13% off for the holes of nine, which were mostly too light."}, "notes": ["A carrier's mass is the harmonic mean over directions.", "The distance to the next band is the least at one k-point, among the states within 0.1 eV of the edge.", "Spin–orbit coupling on its heavy atoms can change the masses markedly.", "Spin–orbit coupling splits a degenerate valence top, and can make the holes' density-of-states mass lighter.", "The remaining notes are on the crystal's structure and ground state.", "Without spin–orbit coupling, a narrow gap in r²SCAN+rVV10 of a compound of Sb, Te, Hg or Tl can be too wide as well as too narrow.", "With spin–orbit coupling a gap in r²SCAN+rVV10 is usually too narrow, so it needn't be nearer the real one than the gap without."], "structure": {"cell": {"a": 4.417, "c": 6.57}, "sites": [["Cs", "1a", 0, 0, 0], ["Ga", "1b", "1/3", "2/3", 0.4222], ["Sb", "1c", "2/3", "1/3", 0.5531], ["H", "1b", "1/3", "2/3", 0.1759]], "relaxed_in": "r²SCAN+rVV10", "starting_structure": "a calculated one from the Alexandria database"}, "values": {"electron_mass_mₑ": 0.087, "electron_masses_by_direction_mₑ": {"in the ab plane": 0.06, "along c": 0.81}, "electron_density_of_states_mass_mₑ": 0.13, "effective_density_of_conduction_states_at_300_K_per_cm3": 1.2e+18, "conduction_bottom_at": "A", "distance_to_the_next_conduction_band_eV": 2.01, "hole_mass_mₑ": 0.41, "hole_masses_by_direction_mₑ": {"in the ab plane": 0.28, "along c": 15}, "hole_density_of_states_mass_mₑ": 1.4, "effective_density_of_valence_states_at_300_K_per_cm3": 4e+19, "valence_top_at": "A", "distance_to_the_next_valence_band_eV": 0.0}, "ground_state": {"method": "r²SCAN+rVV10", "program": "dft", "energy_above_hull_meV_per_atom": 0, "magnetic_order": "none"}, "notes_on_the_results": {"notes": ["Two bands meet at the valence top, to within 5 meV."]}, "run_times": {"this_property": ["r²SCAN+rVV10 single point with band energies, 7 runs (4 atoms, 100 k-points): from 3 s (bands at 1 k-point) to 24 s (bands at 320 k-points) on 4 vCPUs, summing to 83 s.", "BoltzTraP2, band interpolation and Boltzmann transport (4 atoms, 4 bands, 443 irreducible k-points): 28 s on 4 vCPUs (Intel Xeon).", "Together these used 7.4 vCPU-minutes."]}}